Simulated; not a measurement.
{"formula": "BaPdTeO6", "space_group": "P312", "property": "point defect", "of": {"defect": "Sb on Te's site"}, "method": {"name": "HSE06 supercell at one k-point, with the atoms held where r²SCAN left them after a search in PBEsol, and corrected for its size", "program": "VASP 6.6.1, with our DFT code for the band gap and the permittivities, and pydefect 0.10.1 for the correction"}, "notes": ["Charges from +1 to −1 were calculated, in a supercell of 72 atoms whose images lie 10.4 Å apart. There, at one mean-value k-point, away from Γ, VASP relaxed nine defect structures with PBEsol, and then, with r²SCAN, the best at each charge that the defect held. A relaxation stops, often at its first step in the second functional, once it is predicted to gain under 4 meV more in the first or 8 meV in the second, and that gain is counted. One that runs out of steps may have up to 50 meV left. The size correction (after Kumagai and Oba) uses a static permittivity of 7.7 to 11.4 by axis.", "Only the nearest neighbours are listed, so longer bonds may be left out.", "In such a compound of Pd, HSE06's gap may be too wide as well as too narrow, and the levels' depths err with it.", "The remaining notes are on the crystal's structure and ground state.", "In our tests on compounds of Rh, Ir, Pd, Pt or Au with oxygen or a halogen, the gap in r²SCAN was typically 30 to 50% narrower than HSE06's, which may itself be too wide."], "caution": "Some of these results are doubtful; see the notes after them.", "structure": {"cell": {"a": 5.22, "c": 5.841}, "sites": [["Ba", "1a", 0, 0, 0], ["Pd", "1d", "1/3", "2/3", 0.5], ["Te", "1f", "2/3", "1/3", 0.5], ["O", "6l", 0.3798, 0.0095, 0.6873]], "relaxed_in": "r²SCAN", "starting_structure": "a calculated one from the Alexandria database"}, "values": {"host_band_gap_eV": 3.32, "stable_charges": [0, -1], "transition_levels": [{"charges": "0/-1", "above_valence_band_eV": 0.81, "below_conduction_band_eV": 2.5}]}, "ground_state": {"method": "r²SCAN", "program": "our DFT code", "energy_above_hull_meV_per_atom": 0, "magnetic_order": "none"}, "notes_on_the_results": {"notes": ["VASP then ran HSE06 on three of the defect's structures and on the perfect cell, with the atoms held. Those are the states that were stable in r²SCAN or might become so, and the hybrid hasn't tested any other charge. The valence-band top is the perfect cell's highest level, moved by r²SCAN's step from its k-point to the true top, and the gap of 3.3 eV is HSE06's by our DFT code. These values leave out spin–orbit coupling, which narrows the ground state's gap by 0.05 eV.", "As the Fermi level rises through the gap, the defect's charge goes from 0 to −1. (0/−1) lies 0.81 eV above the valence-band top and 2.50 eV below the conduction-band bottom. No positive state was found to be stable in the gap.", "Counting from the valence-band top, the study from r²SCAN's energies, in the same gap, has (0/−1) at 1.28 eV.", "At a charge of −1, it has 6 O at 1.99 Å, where Te had 6 O at 1.94 Å. At a charge of 0, with one unpaired electron and 73% of the atoms' spin on one O and one Pd, it has 6 O at 1.97 to 2.08 Å, where Te had 6 O at 1.94 Å.", "At a charge of 0, HSE06 leaves a force of 0.7 eV/Å, net of any in the perfect cell, on an atom, so that state might gain up to some tenths of an eV by relaxing."], "on_the_method": {"known_error": "Only two deep acceptors' levels were checked, which were 0.06 and 0.13 eV deeper than measured."}}, "run_times": {"this_property": ["Our DFT code, r²SCAN single point (9 atoms, 81 k-points): 12 s on 4 vCPUs (Intel Xeon).", "Our DFT code, HSE06 single point with band energies (9 atoms, 81 k-points, bands at 1 k-point): 19 s on 16 vCPUs (AMD EPYC).", "Our DFT code, r²SCAN single point with band energies (9 atoms, 180 k-points, bands at 4 k-points): 16 s on 4 vCPUs (Intel Xeon).", "Our DFT code, r²SCAN DFPT Γ-point phonons, permittivity and Born charges with their ground state (9 atoms, 5×5×5 k-mesh, further k-points of its own for the field's response): 25 s on 16 vCPUs (AMD EPYC).", "pydefect, finite-size charge corrections, 17 runs: 2 to 3 s each on 4 vCPUs, summing to 35 s.", "Its runs, timed or not, include those on the perfect crystal, and the semilocal search for the defect's structures."]}}